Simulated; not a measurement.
{"formula": "CsAu", "space_group": "Pm-3m", "property": "relaxed structure and ground state", "method": {"name": "rev-vdW-DF2", "program": "VASP 6.6.1", "in_general": "The crystal is relaxed with density functional theory in VASP, a plane-wave PAW code, using rev-vdW-DF2, a nonlocal van der Waals functional, with spin. DFT starts from a learned potential's guess (PET-MAD or PET-OMat) where that lies near the starting structure, and from the starting structure too where the guess goes far. A few collinear magnetic orders are tried wherever a moment survives, and the relaxation keeps the starting symmetry unless such an order lowers it. All this is at 0 K, for perfectly ordered crystals, without zero-point energy, spin–orbit coupling or a Hubbard U. VASP gives the energies, forces and stresses, and our own optimiser moves the atoms and the cell, with the stress corrected for the finite cutoff."}, "structure": {"cell": {"a": 4.24}, "sites": [["Cs", "1a", 0, 0, 0], ["Au", "1b", 0.5, 0.5, 0.5]], "relaxed_in": "rev-vdW-DF2", "starting_structure": "a measured one from the Crystallography Open Database", "before_relaxation": {"space_group": "Pm-3m", "cell": {"a": 4.258}, "sites": [["Cs", "1a", 0, 0, 0], ["Au", "1b", 0.5, 0.5, 0.5]]}}, "values": {"volume_Å3_per_atom": 38.12, "density_g_per_cm3": 7.19, "formation_energy_eV_per_atom": -0.367, "band_gap_eV": 1.0, "least_direct_gap_eV": 1.6, "magnetic_order": "none"}, "measured": ["Measured at 293 K: a = 4.258 Å (Zachwieja, Zeitschrift für anorganische und allgemeine Chemie 619, 1095, 1993; COD 1517937). The relaxed volume is 1.3% smaller."], "notes_on_the_results": {"notes": ["Relaxed CsAu: space group Pm-3m, 2 atoms in the primitive cell, 38.12 Å³ per atom, 7.19 g/cm³", "Neighbours: Cs has 8 Au at 3.67 Å and 6 Cs at 4.24 Å. Au has 8 Cs at 3.67 Å [cube].", "Formation energy: −0.367 eV per atom, from bcc Cs (space group Im-3m) and fcc Au (space group Fm-3m).", "Magnetism: no moments survive from a start with parallel spins.", "Band gap (rev-vdW-DF2): 1.00 eV, indirect, from R to X. The least direct gap is 1.60 eV, at R."]}, "run_times": {"this_calculation": ["VASP, rev-vdW-DF2 single point (2 atoms, 54 k-points, spin-polarised, light settings): 29 s on 16 vCPUs (AMD EPYC).", "The learned potential PET-OMat, finite-difference Hessian to precondition DFT's relaxation, 2 runs (2 atoms): 7 to 10 s each on 4 vCPUs (AMD EPYC).", "VASP, rev-vdW-DF2 relaxation, 2 runs (2 atoms, 3 steps): 29 s (54 k-points) and 45 s (256 k-points) on 16 vCPUs.", "VASP, rev-vdW-DF2 single point with band energies (2 atoms, 108 k-points, bands at 53 k-points): 29 s on 16 vCPUs (Intel Xeon).", "Together these used 36 vCPU-minutes."]}}